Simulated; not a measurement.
{"material": "amorphous Si₂₃As₁₈Se₄₁Te₁₈", "nominal_atomic_percent": {"As": 18.0, "Se": 41.0, "Si": 23.0, "Te": 18.0}, "how_its_cells_were_made": "A learned potential (a NEP) cooled 6 melts of about 100 atoms (starting temperature 1200 K) at 0.7 K/ps, under 0.3 GPa, and another, PET-MAD, annealed them. VASP, in r²SCAN+rVV10 without spin, then relaxed each glass's atoms and volume at 0 K. The melts were cooled under a load, which was chosen to bring six trial glasses near their measured densities. So fast a quench leaves more disorder than a real glass has, and the composition may really crystallise or unmix.", "cell": "Number 5 of 6. One cell's values scatter about the glass's.", "atoms_in_the_cell": {"As": 18, "Se": 41, "Si": 23, "Te": 18}, "structure": {"method": "A learned potential's quench, last relaxed in r²SCAN+rVV10 by our DFT code.", "cubic_cell_side_angstrom": 14.643, "positions_angstrom": {"As": [[5.53, 1.48, 10.13], [1.61, 9.86, 5.82], [7.3, 5.74, 2.12], [12.03, 0.22, 12.75], [8.24, 13.51, 6.45], [14.25, 7.19, 13.77], [5.89, 7.15, 0.62], [3.88, 12.21, 11.05], [3.96, 2.7, 5.18], [2.18, 10.19, 2.59], [1.61, 5.62, 8.63], [11.95, 6.94, 5.84], [14.55, 7.29, 11.29], [10.1, 14.11, 7.96], [2.13, 12.33, 0.01], [10.31, 7.81, 7.5], [0.46, 10.71, 0.81], [1.49, 2.32, 5.44]], "Se": [[11.49, 4.85, 1.45], [9.05, 14.17, 10.85], [6.31, 7.07, 9.68], [5.33, 5.38, 3.51], [12.78, 9.04, 13.24], [13.04, 8.29, 2.22], [3.05, 3.64, 8.87], [7.87, 2.46, 4.37], [4.73, 12.3, 5.05], [9.6, 5.65, 8.33], [2.85, 14.35, 11.57], [2.98, 8.99, 12.92], [2.02, 6.24, 10.91], [0.2, 13.25, 4.56], [11.09, 2.26, 13.6], [6.52, 4.05, 7.32], [11.6, 2.29, 9.82], [9.81, 8.05, 0.83], [0.48, 11.44, 11.36], [3.91, 11.31, 1.31], [11.34, 5.52, 11.74], [7.28, 7.49, 6.17], [8.41, 3.43, 11.33], [2.23, 13.18, 7.8], [3.55, 6.36, 6.36], [13.77, 1.99, 2.35], [10.22, 1.3, 2.05], [2.3, 7.89, 1.86], [4.85, 0.95, 6.65], [0.04, 5.2, 3.47], [12.7, 9.23, 5.55], [11.91, 8.63, 9.17], [14.22, 14.64, 9.84], [2.42, 0.2, 2.31], [7.27, 3.73, 0.8], [7.95, 10.53, 10.0], [10.1, 7.05, 4.28], [4.82, 9.75, 8.01], [13.43, 11.89, 7.66], [6.17, 13.17, 8.59], [4.86, 9.05, 4.18]], "Si": [[10.04, 1.75, 4.28], [0.95, 3.09, 3.24], [3.46, 13.93, 6.03], [8.01, 2.02, 2.13], [4.24, 4.24, 7.02], [10.66, 3.34, 11.6], [5.35, 7.0, 5.1], [13.49, 5.17, 11.0], [7.85, 1.49, 10.2], [13.36, 9.58, 7.69], [6.76, 10.96, 8.07], [1.9, 0.17, 4.55], [12.81, 3.93, 3.08], [0.76, 12.04, 6.46], [2.42, 11.17, 12.6], [1.37, 8.67, 14.55], [7.32, 12.68, 10.53], [7.33, 6.08, 8.01], [11.18, 6.95, 2.29], [4.0, 10.32, 5.94], [11.73, 9.28, 0.6], [0.66, 13.69, 11.61], [13.24, 1.52, 11.21]], "Te": [[10.6, 14.07, 5.27], [3.92, 5.58, 14.54], [5.17, 2.56, 12.37], [13.75, 4.78, 8.52], [0.06, 3.31, 12.23], [2.91, 2.67, 1.68], [11.67, 3.38, 5.29], [5.91, 12.65, 12.61], [6.4, 0.29, 1.29], [11.42, 11.79, 0.68], [8.77, 11.7, 14.63], [8.27, 10.89, 6.08], [7.49, 12.62, 2.25], [5.11, 5.46, 11.88], [14.43, 14.55, 13.85], [8.8, 1.74, 7.82], [1.09, 8.91, 8.23], [7.17, 6.94, 12.97]]}}, "density": {"method": "The volume that VASP's r²SCAN+rVV10 gave after the learned potential's quench.", "known_error": "It was about 4% under the measured density in 32 chalcogenide glasses and films.", "g_per_cm3": 3.98}, "thermal_conductivity": {"method": "Calculated by the harmonic theory of Allen and Feldman, in r²SCAN+rVV10 without spin, by our plane-wave PAW DFT code. That relaxed the cell's atoms again at its volume, to 0.003 eV/Å, and found its force constants by perturbation theory, at 300 eV and Γ. They were interpolated to 4×4×4 wavevectors, with the long-ranged forces of the Born charges. A mode's diffusivity sums its couplings to the others by the heat flux, and we gave that sum's delta function a Gaussian's standard deviation of 0.44 meV, which is four spacings of the lower half of the modes. The modes have Bose–Einstein statistics, and the structure is frozen at every temperature. Anharmonicity, the long free paths of sound waves, any electrons' heat and a film's interfaces are left out.", "known_error": "It usually reads low, and it failed its check on changes. For about 35 chalcogenide glasses and films at room temperature, it gave a median of about 0.75 of the measured value, and 0.6 to 1.15 for eight in ten. Most bulk selenides read about 0.7, as did Ge₂Sb₂Te₅, the best-measured film, while one laboratory's films and two Te-rich glasses mostly read high. It followed the changes among bulk Ge–Ga–Se glasses, but among like tellurides it did worse than assuming none. Other temperatures are unchecked, and many such glasses soften or crystallise below 600 K.", "at_300_k_w_per_m_k": 0.13, "along_x_y_and_z_at_300_k_w_per_m_k": [0.134, 0.151, 0.105], "by_temperature_w_per_m_k": {"100 K": 0.114, "150 K": 0.122, "200 K": 0.126, "250 K": 0.129, "300 K": 0.13, "400 K": 0.132, "500 K": 0.133, "600 K": 0.133}}, "dielectric_response": {"method": "Perturbation theory in r²SCAN+rVV10 by our DFT code, on one shifted k-point, with the ions' part from the harmonic modes at Γ. One soft mode can dominate that part in a cell.", "known_error": "These weren't checked against measurements, and defect levels in a quenched cell's gap can inflate them. In 99 chalcogenide cells the electronic constant was a median 6% above that of a method in VASP, and the static one 9%.", "electronic_dielectric_constant": 6.99, "static_dielectric_constant": 9.54, "mean_born_charges_e": {"As": 0.54, "Se": -1.33, "Si": 2.25, "Te": -0.37}}, "run_times": ["r²SCAN+rVV10 relaxation, perturbation theory with a field and Allen–Feldman sums in our DFT code (100 atoms): 999 s on 16 vCPUs (AMD EPYC)."]}